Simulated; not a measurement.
{"formula": "LaTi3O7", "space_group": "P2_1/m", "property": "magnetic ground state among collinear orders", "method": {"name": "r²SCAN+U (U = 1.4 eV on Ti)", "program": "dft", "known_error": "On oxides and halides with a U in our tests, it told rightly whether a magnet has a net moment or is an antiferromagnet in 158 of 184, missed measured ordered moments by 0.3 μB on average, and gave an order to 10 of 11 that really have none."}, "notes": ["The moments are spins alone, and a site's is that within a sphere whose radius is about 0.4 of its atom's shortest bond.", "A label such as Ti3 counts that element's sites, in the structure's order.", "A U can give moments to a compound with one d electron that really has none, as it does the metal SrVO₃, and VO₂, whose ions really pair."], "caution": "Some of these results are doubtful; see the notes after them.", "structure": {"cell": {"a": 6.494, "b": 3.9, "c": 10.499, "beta": 96.39}, "sites": [["La", "2e", 0.0025, 0.25, 0.1612], ["Ti", "2e", 0.2527, 0.25, 0.6527], ["Ti", "2e", 0.5431, 0.25, 0.896], ["Ti", "2e", 0.6946, 0.25, 0.5528], ["O", "2e", 0.2405, 0.25, 0.8364], ["O", "2e", 0.3627, 0.25, 0.4834], ["O", "2e", 0.4659, 0.25, 0.0777], ["O", "2e", 0.5539, 0.25, 0.7166], ["O", "2e", 0.7708, 0.25, 0.3644], ["O", "2e", 0.8405, 0.25, 0.937], ["O", "2e", 0.9485, 0.25, 0.6527]], "relaxed_in": "r²SCAN+U (U = 1.4 eV on Ti)", "starting_structure": "a guess, made by putting other elements into another crystal's structure, and relaxing or resizing it with learned potentials"}, "values": {"magnetic_order": "antiferromagnetic", "kind_of_order_is_decided_in_this_method": true, "net_moment_μB_per_formula_unit": 0.0, "site_moments_μB": {"Ti3": [0.49, -0.49]}, "list_of_orders": [{"order": "the ground state's order (spins opposed in half of the Ti3–Ti3 pairs at 3.29 Å, all at 3.89 Å, half at 4.70 Å, all at 6.51 Å and half at 9.97 Å)", "energy_meV_per_magnetic_atom": -19.8}, {"order": "spins opposed in half of the Ti3–Ti3 pairs at 3.29 Å, all at 3.89 Å, half at 4.70 Å, none at 6.51 Å and half at 9.97 Å", "energy_meV_per_magnetic_atom": -19.7}, {"order": "parallel spins", "energy_meV_per_magnetic_atom": 0}, {"order": "spins opposed in none of the Ti3–Ti3 pairs at 3.29 Å, none at 3.89 Å, none at 4.70 Å, none at 6.51 Å and all at 9.97 Å", "energy_meV_per_magnetic_atom": 0.1}]}, "ground_state": {"method": "r²SCAN+U", "program": "dft", "energy_above_hull_meV_per_atom": 12}, "notes_on_the_results": {"notes": ["By their coarse meshes of k-points, the list's energies can be several meV off.", "Spins are opposed in half of the Ti3–Ti3 pairs at 3.29 Å and in all at 3.90 Å. The spins form alternating (110) layers, 3.3 Å apart. The pairs that O bridges at over 140° are Ti–O–Ti at 3.90 Å (151°), all opposed.", "This is the lowest state found from 11 collinear starts. The list's distances and energies, per magnetic atom, are from rougher runs with fewer k-points, on the structure relaxed from parallel spins. With the two compared states relaxed and with the full k-points, this state lies 28 meV per magnetic atom below parallel spins. The list leaves out further states, from +0.2 up. The atoms that count as magnetic here are 1/3 of the Ti."]}}